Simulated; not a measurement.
{"formula": "Y2Pt3AgGa4", "space_group": "P-4m2", "property": "optical response and colour of a metal", "method": {"name": "r²SCAN", "program": "dft", "known_error": "In our tests on 21 metals, its reflectance near 633 nm missed the measured one by 4 percentage points in the median, but by 19 to 28 in copper, TiN and AuAl₂, and in an earlier test by 38 in VN."}, "notes": ["The spectrum is that of independent particles, without local fields or spin–orbit coupling. The free electrons' damping isn't calculated, but taken as 0.1 eV. The transitions between bands are smeared by 0.1 eV, and their lifetimes, which would smooth peaks and dips, are left out.", "A reflectance is a flat surface's at normal incidence, and the colour is that of its mirror reflection in daylight. They and ε are means over polarisations. The film is free-standing and has that mean ε, and the sunlight is AM1.5G. The sphere is far smaller than the wavelength, and a value for a range is a mean over photon energy.", "The lowest plasmon is taken as the first energy at which ε₁ rises through zero with an ε₂ under 2, or under 5 if that zero is sharp. The strongest peak of energy loss can lie far higher. Over 8 eV ε₁ often grazes zero, so the plasmon can be many eV wide, and another zero could have counted. Its energy hasn't been tested against measurement."], "values": {"unscreened_plasma_energy_of_free_electrons_eV": 4.73, "least_unscreened_plasma_energy_over_polarisations_eV": 2.77, "polarisation_of_plasmon_and_onset": "across c", "lowest_plasmon_eV": 14.34, "interband_onset_eV": null, "reflectance_percent": {"450 nm": 48, "550 nm": 54, "633 nm": 63, "650 nm": 64}, "permittivity_at_633_nm": {"ε1": -8.9, "ε2": 12}, "interband_ε2": {"0.5 eV": 92, "0.75 eV": 61, "1 eV": 40, "1.25 eV": 29, "1.5 eV": 20, "2 eV": 11, "3 eV": 7.4, "5 eV": 7.4}, "plasmonic_quality_−ε1/ε2_at_633_nm": 0.76, "colour_CIELAB": {"L*": 79, "a*": 5, "b*": 8, "C*": 9}, "sunlight_absorbed_by_an_opaque_piece_percent": 35, "daylight_through_a_10_nm_film_percent": 39, "width_of_hyperbolic_range_eV": 0.0, "absorption_of_a_small_sphere_in_water_um2_per_um3": {"400 to 700 nm": 26, "700 to 1350 nm": 4.7}, "mean_interband_ε2_from_800_to_2500_nm": 46}, "structure": {"cell": {"a": 4.201, "c": 10.578}, "sites": [["Y", "2g", 0, 0.5, 0.2604], ["Pt", "1a", 0, 0, 0], ["Pt", "2g", 0, 0.5, 0.6337], ["Ag", "1b", 0.5, 0.5, 0], ["Ga", "1c", 0.5, 0.5, 0.5], ["Ga", "1d", 0, 0, 0.5], ["Ga", "2g", 0, 0.5, 0.863]], "relaxed_in": "r²SCAN", "starting_structure": "a calculated one from the Alexandria database"}, "ground_state": {"method": "r²SCAN", "program": "dft", "energy_above_hull_meV_per_atom": 45, "magnetic_order": "none"}, "notes_on_the_results": {"notes": ["The free electrons' plasma energy is 4.73 eV (5.5 across c and 2.8 along c). The plasmon is given for light polarised across c, where the crystal conducts best. That polarisation's ε₁ first rises through zero at 3.32 eV, but with an ε₂ of 7.0 that is too damped to count as a plasmon. The lowest zero that is sharp, or has little loss, is the plasmon at 14.34 eV.", "Up to 8 eV, the mean ε₂ of the transitions between bands has a local peak of 9.2 at 3.9 eV. For light polarised across c, the ε₂ of the transitions between bands is already over 1 at 0.3 eV, the lowest energy that is looked at, so no onset is given. A clear window, in which it stays under 1 just above the plasmon, is looked for only where the plasmon lies under 5 eV.", "At 633 nm, by axis, ε is −5.9 + 12i across c and −15 + 12i along c. Depending on the polarisation, it reflects 58% across c and 75% along c, a contrast of 17 points.", "The absorption of a small sphere of it in water has no strong, clear peak between 0.5 and 5 eV, but rises to 65 μm² per μm³ by 5 eV. The sphere's plasmon needs ε₁ near −3.5 and a small ε₂.", "From 4.02 eV to 4.85 eV, ε₁ is negative for one polarisation and positive for another, and that is the widest of several such stretches. But to count as hyperbolic it has to be larger in size than ε₂ in both, and no such range is 0.05 eV wide. Within that stretch it comes nearest at 4.44 eV, where ε is 0.83 + 7.5i across c and −1.5 + 10i along c."]}, "run_times": {"this_property": ["r²SCAN single point with independent-particle optics (10 atoms, 300 k-points, 75-point k-mesh for the optics, 158 bands, k·p interpolation between the k-points): 70 s on 4 vCPUs (AMD EPYC)."]}}